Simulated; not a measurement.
{"material": "amorphous As₁₄Se₈₆", "nominal_atomic_percent": {"As": 14.0, "Se": 86.0}, "how_its_cells_were_made": "A learned potential (a NEP) cooled 6 melts of about 100 atoms (starting temperature 1200 K) at 0.7 K/ps, under 0.3 GPa, and another, PET-MAD, annealed them. VASP, in r²SCAN+rVV10 without spin, then relaxed each glass's atoms and volume at 0 K. The melts were cooled under a load, which was chosen to bring six trial glasses near their measured densities. So fast a quench leaves more disorder than a real glass has, and the composition may really crystallise or unmix.", "cell": "Number 6 of 6. One cell's values scatter about the glass's.", "atoms_in_the_cell": {"As": 14, "Se": 86}, "structure": {"method": "A learned potential's quench, last relaxed in r²SCAN+rVV10 by our DFT code.", "cubic_cell_side_angstrom": 14.511, "positions_angstrom": {"As": [[4.02, 11.72, 6.68], [13.5, 4.36, 10.18], [12.71, 7.88, 2.03], [8.71, 13.16, 0.43], [10.42, 2.65, 8.79], [5.06, 13.34, 0.71], [12.61, 6.13, 5.5], [2.6, 0.08, 4.79], [10.64, 11.09, 3.79], [6.6, 0.86, 6.54], [1.8, 5.38, 12.09], [10.11, 8.05, 13.71], [2.85, 10.49, 0.7], [8.4, 8.08, 2.17]], "Se": [[11.24, 7.32, 3.84], [8.69, 0.5, 11.07], [4.67, 13.3, 4.97], [8.76, 2.78, 10.56], [4.87, 0.69, 10.96], [13.98, 9.18, 5.21], [4.8, 11.24, 1.87], [7.78, 8.22, 14.36], [3.57, 4.07, 13.11], [1.0, 12.81, 5.11], [7.28, 4.06, 14.04], [9.13, 0.99, 14.47], [5.91, 1.68, 4.39], [14.0, 14.25, 6.19], [4.42, 6.38, 5.8], [3.68, 10.04, 4.97], [8.43, 6.38, 11.21], [1.86, 4.02, 4.45], [4.03, 10.02, 13.12], [8.16, 11.29, 3.42], [11.66, 13.61, 12.47], [6.78, 12.76, 13.58], [8.68, 14.36, 5.77], [13.08, 3.85, 4.78], [3.63, 5.52, 3.8], [8.96, 5.68, 2.4], [10.2, 2.4, 2.95], [7.74, 13.45, 2.65], [10.59, 5.05, 8.53], [4.02, 4.86, 9.44], [13.01, 12.32, 9.14], [1.32, 3.47, 2.24], [12.0, 2.72, 1.58], [7.47, 8.59, 5.2], [3.23, 13.16, 13.62], [14.29, 10.95, 11.87], [13.52, 0.88, 1.91], [4.41, 9.13, 9.79], [9.24, 13.19, 7.78], [3.45, 0.88, 12.84], [0.08, 13.94, 8.43], [10.93, 9.58, 9.33], [3.59, 14.22, 9.3], [2.31, 14.42, 2.39], [8.31, 6.62, 6.19], [6.9, 4.72, 1.79], [2.34, 10.13, 10.35], [12.29, 13.49, 1.41], [2.42, 1.56, 8.31], [4.08, 7.67, 13.04], [0.17, 9.63, 13.82], [7.55, 13.96, 9.29], [12.54, 2.21, 9.88], [5.19, 4.6, 11.44], [6.26, 11.24, 7.4], [11.14, 9.37, 0.97], [13.95, 9.81, 2.94], [13.91, 13.15, 12.62], [4.21, 3.0, 7.95], [13.65, 7.61, 12.98], [1.14, 10.19, 8.27], [14.13, 8.44, 8.54], [2.62, 8.33, 1.71], [11.25, 11.46, 6.11], [1.19, 6.63, 8.83], [6.25, 8.06, 3.24], [4.51, 7.23, 0.77], [10.7, 5.95, 10.69], [7.58, 7.87, 9.6], [0.28, 6.95, 4.94], [0.78, 3.32, 11.39], [10.3, 9.45, 7.14], [0.08, 4.78, 8.0], [5.73, 11.08, 9.69], [0.36, 5.92, 14.0], [7.34, 3.59, 4.71], [11.21, 13.38, 3.57], [10.5, 10.22, 12.63], [11.25, 13.59, 10.0], [6.79, 6.36, 7.98], [6.92, 1.77, 13.98], [7.43, 3.14, 7.05], [3.06, 2.0, 1.64], [9.14, 10.45, 10.77], [3.07, 8.23, 6.37], [11.06, 2.82, 5.24]]}}, "density": {"method": "The volume that VASP's r²SCAN+rVV10 gave after the learned potential's quench.", "known_error": "It was about 4% under the measured density in 32 chalcogenide glasses and films.", "g_per_cm3": 4.26}, "thermal_conductivity": {"method": "Calculated by the harmonic theory of Allen and Feldman, in r²SCAN+rVV10 without spin, by our plane-wave PAW DFT code. That relaxed the cell's atoms again at its volume, to 0.003 eV/Å, and found its force constants by perturbation theory, at 300 eV and Γ. They were interpolated to 4×4×4 wavevectors, with the long-ranged forces of the Born charges. A mode's diffusivity sums its couplings to the others by the heat flux, and we gave that sum's delta function a Gaussian's standard deviation of 0.35 meV, which is four spacings of the lower half of the modes. The modes have Bose–Einstein statistics, and the structure is frozen at every temperature. Anharmonicity, the long free paths of sound waves, any electrons' heat and a film's interfaces are left out.", "known_error": "It usually reads low, and it failed its check on changes. For about 35 chalcogenide glasses and films at room temperature, it gave a median of about 0.75 of the measured value, and 0.6 to 1.15 for eight in ten. Most bulk selenides read about 0.7, as did Ge₂Sb₂Te₅, the best-measured film, while one laboratory's films and two Te-rich glasses mostly read high. It followed the changes among bulk Ge–Ga–Se glasses, but among like tellurides it did worse than assuming none. Other temperatures are unchecked, and many such glasses soften or crystallise below 600 K.", "at_300_k_w_per_m_k": 0.143, "along_x_y_and_z_at_300_k_w_per_m_k": [0.13, 0.156, 0.142], "by_temperature_w_per_m_k": {"100 K": 0.13, "150 K": 0.137, "200 K": 0.14, "250 K": 0.142, "300 K": 0.143, "400 K": 0.143, "500 K": 0.144, "600 K": 0.144}}, "dielectric_response": {"method": "Perturbation theory in r²SCAN+rVV10 by our DFT code, on one shifted k-point, with the ions' part from the harmonic modes at Γ. One soft mode can dominate that part in a cell.", "known_error": "These weren't checked against measurements, and defect levels in a quenched cell's gap can inflate them. In 99 chalcogenide cells the electronic constant was a median 6% above that of a method in VASP, and the static one 9%.", "electronic_dielectric_constant": 7.79, "static_dielectric_constant": 9.49, "mean_born_charges_e": {"As": 1.67, "Se": -0.27}}, "run_times": ["r²SCAN+rVV10 relaxation, perturbation theory with a field and Allen–Feldman sums in our DFT code (100 atoms): 1,229 s on 16 vCPUs (AMD EPYC)."]}